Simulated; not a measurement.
{"formula": "PtAs2", "space_group": "Pa-3", "property": "sound speeds, the Debye temperature, and rough estimates of the thermal conductivity", "method": {"name": "Christoffel's equation for sound, starting from the crystal as relaxed in r²SCAN+D4", "program": "dft", "run_in": "r²SCAN+D4", "by_quantity": ["Debye temperature, longitudinal speed of sound, transverse speed of sound: r²SCAN+D4, from the elastic constants"], "in_general": "The elastic constants, from strained cells in the ground state's own method, give the speeds and the Debye temperature. Cahill's model gives the conductivity of a glass, and Slack's formula a rough one for the crystal, with no scattering calculated and the anharmonicity guessed from Poisson's ratio. In our test on 51 measured crystals, with r²SCAN's elastic constants, Slack's was typically off by a factor of 2.6, either way. The ground state's own program gives the stresses. Our own scripts fit the elastic constants to them, and apply the published formulas."}, "structure": {"cell": {"a": 5.989}, "sites": [["Pt", "4a", 0, 0, 0], ["As", "8c", 0.3839, 0.3839, 0.3839]], "relaxed_in": "r²SCAN+D4", "starting_structure": "a measured one from the Crystallography Open Database"}, "values": {"longitudinal_sound_speed_of_a_polycrystal_in_km/s": 5.24, "shear_sound_speed_of_a_polycrystal_in_km/s": 3.08, "Debye_mean_of_the_sound_speeds_in_km/s": 3.39, "highest_sound_speed_in_any_direction_in_km/s": 5.66, "lowest_sound_speed_in_any_direction_in_km/s": 2.78, "acoustic_impedance_of_a_polycrystal_in_MRayl": 55.9, "Debye_temperature_from_the_elastic_constants_in_K": 386, "least_lattice_thermal_conductivity_at_300_K_by_Cahill's_model_in_W/(m_K)": 0.84, "lattice_thermal_conductivity_at_300_K_by_Slack's_formula_in_W/(m_K)": 17.4}, "notes_on_the_results": {"notes": ["Sound, from the elastic constants by the DFT code's r²SCAN+D4: in a polycrystal 5.24 km/s lengthwise and 3.08 in shear, from a bulk modulus of 158 GPa, a shear modulus of 101 GPa and a density of 10.66 g/cm³. Its acoustic impedance is 55.9 MRayl.", "The three waves' speeds in km/s are 5.66, 2.78 and 2.78 along a. Over all directions they range from 2.78 to 5.66.", "Debye temperature: 386 K, from a mean speed of 3.39 km/s, which is over the single crystal's directions and weights the slowest waves most.", "Cahill's model gives 0.84 W/(m K) at 300 K for the conductivity that its lattice would have as a glass, which is roughly the least that it could have.", "Slack's formula gives 17 W/(m K) at 300 K, for 12 atoms in the primitive cell and a Grüneisen parameter of 1.43, which is only guessed from Poisson's ratio, 0.24. No scattering of phonons was calculated.", "A scan of these strained cells with the program dftd4 found no sharp step in D4."]}, "run_times": {"this_calculation": ["r²SCAN+D4 relaxation in a fixed cell for the elastic constants, 3 runs (12 atoms, 12×12×12 k-mesh): from 66 s (2 steps) to 5.1 min (4 steps) on 16 vCPUs, summing to 8.5 min.", "dftd4, D4 dispersion coefficients under strain (12 atoms): 1 s on 4 vCPUs (Intel Xeon).", "Together these used 2.3 vCPU-hours."]}}